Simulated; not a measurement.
{"formula": "Hf3Cu2Ge3", "space_group": "Cmcm", "property": "relaxed structure and formation energy", "method": {"name": "r²SCAN", "program": "dft", "known_error": "On alloys and other crystals with few anions or none in our tests, it missed measured formation enthalpies by 0.05 eV per atom and volumes by 1.5% on average. Its competing phases and elements may have used any of our builds. Put on one zero, their energies agreed within 0.13 meV per atom in nine of ten, but about one magnetic run in fifty ended in another state."}, "notes": ["A learned potential took the relaxation's first steps, and DFT finished it. No distortion of lower symmetry was looked for, except any that an order of spins or orbitals brings, so the crystal may be unstable against one.", "The values with spin–orbit coupling rest on a further run, with no atom moved. All the others leave it out.", "The hull is built from a list of measured and predicted phases of these elements, in the same method. Most of those were relaxed by a learned potential and then loosely by DFT, which in a few left the potential's cell as it was.", "In our tests the cohesive energies of 22 transition metals missed by 0.4 eV per atom on average, and a compound carries its elements' errors in proportion.", "The states at the Fermi level are averaged over about 0.1 eV.", "A label such as Hf1 counts that element's sites, in the structure's order.", "The formation energy is relative to hcp Hf, fcc Cu and diamond Ge.", "Our list of phases has no other structure of this formula, so none was compared."], "structure": {"cell": {"a": 3.861, "b": 10.12, "c": 13.391}, "sites": [["Hf", "4c", 0, 0.1358, 0.25], ["Hf", "8f", 0, 0.4357, 0.1164], ["Cu", "8f", 0, 0.2757, 0.6009], ["Ge", "4c", 0, 0.855, 0.25], ["Ge", "8f", 0, 0.1164, 0.0405]], "relaxed_in": "r²SCAN", "before_relaxation": {"source": "a calculated one from the Alexandria database", "space_group": "Cmcm", "cell": {"a": 3.883, "b": 10.202, "c": 13.489}, "sites": [["Hf", "4c", 0, 0.1364, 0.25], ["Hf", "8f", 0, 0.4368, 0.1169], ["Cu", "8f", 0, 0.2752, 0.6018], ["Ge", "4c", 0, 0.8572, 0.25], ["Ge", "8f", 0, 0.1164, 0.0403]]}}, "values": {"formation_energy_eV_per_atom": -0.557, "energy_above_hull_meV_per_atom": 27, "cohesive_energy_eV_per_atom": 5.37, "band_gap_eV": 0.0, "states_at_fermi_level_per_eV_per_atom": 0.43, "unenhanced_sommerfeld_coefficient_mJ_per_K2_per_mol_of_atoms": 1.02, "density_g_per_cm3": 11.18, "volume_Å3_per_atom": 16.35, "magnetic_order": "none", "formation_energy_with_spin_orbit_eV_per_atom": -0.556, "band_gap_with_spin_orbit_eV": 0.0, "states_at_fermi_level_with_spin_orbit_per_eV_per_atom": 0.44, "dimensions_of_bonding": 3, "is_polar": false, "nearest_neighbours_Å": {"Cu–Ge": 2.36, "Hf–Ge": 2.76}, "neighbours": {"Hf1": "5 Ge (2 at 2.81, 1 at 2.84 and 2 at 2.94 Å), 4 Cu at 2.92 Å and 6 Hf (4 at 3.32 and 2 at 3.52 Å)", "Hf2": "6 Ge (2 at 2.76, 2 at 2.85 and 2 at 2.90 Å), 4 Cu (2 at 2.89, 1 at 2.93 and 1 at 3.33 Å) and 5 Hf at 3.32 to 3.58 Å [1 more Ge at 3.39 Å]", "Cu": "4 Ge (2 at 2.36, 1 at 2.39 and 1 at 2.49 Å) and 6 Hf (5 at 2.89 to 2.93 and 1 at 3.33 Å)", "Ge1": "2 Cu at 2.39 Å (113° apart) and 7 Hf (4 at 2.76, 1 at 2.84 and 2 at 2.94 Å)", "Ge2": "3 Cu (2 at 2.36 and 1 at 2.49 Å), 1 Ge at 2.59 Å and 5 Hf (1 at 2.81, 2 at 2.85 and 2 at 2.90 Å)"}, "shortest_distances_of_other_pairs_Å": {"Cu–Cu": 3.36}, "lowest_mixture_of_other_formulas": [{"formula": "HfCuGe", "space_group": "I4/mmm", "share_of_atoms": 0.716, "formation_energy_eV_per_atom": -0.549, "structure_is_from": "the Materials Project"}, {"formula": "Hf5Ge4", "space_group": "Pnma", "share_of_atoms": 0.204, "formation_energy_eV_per_atom": -0.763, "structure_is_from": "the Materials Project"}, {"formula": "Hf2CuGe4", "space_group": "Cmcm", "share_of_atoms": 0.08, "formation_energy_eV_per_atom": -0.449, "structure_is_from": "the Materials Project"}], "energy_above_that_mixture_meV_per_atom": 27}, "notes_on_the_results": {"notes": ["The relaxed crystal is itself among the listed phases, one from Alexandria.", "No lower state came from starting with parallel or opposed spins."]}, "run_times": {"relaxation_and_ground_state": ["The learned potential PET-MAD, first guess at the structure, which DFT may not use (16 atoms): 11 s on 4 vCPUs (Intel Xeon).", "r²SCAN single point, 11 runs: from 18 s (16 atoms, 180 k-points, light settings) to 2.1 min (32 atoms, 90 k-points, spin-polarised, light settings) on 4 vCPUs, summing to 11 min.", "r²SCAN relaxation (16 atoms, 160 k-points, 6 steps): 46 s on 4 vCPUs (AMD EPYC 9R45).", "r²SCAN single point with band energies (16 atoms, 160 k-points, bands at 198 k-points): 63 s on 4 vCPUs (Intel Xeon 6975P-C).", "r²SCAN single point with density of states (16 atoms, 96 k-points, 768-point k-mesh for the density of states): 23 s on 16 vCPUs (AMD EPYC).", "r²SCAN+SOC single point with density of states (16 atoms, 96 k-points, 768-point k-mesh for the density of states): 1.9 min on 16 vCPUs (AMD EPYC).", "Together these used 90 vCPU-minutes."]}}